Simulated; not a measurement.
{"formula": "NaPbAlF6", "space_group": "P-31c", "property": "band gap", "method": {"name": "HSE06, without phonons or spin–orbit coupling, but for the values that name the coupling", "program": "dft", "known_error": "In our tests on ten halides of Tl or Pb, HSE06 without spin–orbit coupling missed the measured gap by 0.3 eV on average, either way."}, "notes": ["HSE06's band edges were sought on its k-mesh, at points where the ground state's bands lie at or near their edges, and where its own levels pointed to a narrower gap. So a place that symmetry doesn't fix is usually taken from those bands, and is only rough.", "The change that spin–orbit coupling makes to the gap is from HSE06 made self-consistent with it.", "In our tests on five halides of Tl or Pb, HSE06's gap with the coupling was 0.4 to 1.0 eV narrower than the measured one.", "Coordinates of k are in the reciprocal axes of the conventional cell."], "structure": {"cell": {"a": 5.466, "c": 9.888}, "sites": [["Na", "2c", "1/3", "2/3", 0.25], ["Pb", "2b", 0, 0, 0], ["Al", "2d", "2/3", "1/3", 0.25], ["F", "12i", 0.0585, 0.3959, 0.6453]], "relaxed_in": "r²SCAN", "starting_structure": "a calculated one from the Alexandria database"}, "values": {"band_gap_eV": 6.69, "gap_type": "indirect, but nearly direct", "valence_top_at": "near k = (0.34, 0.33, 0.31)", "conduction_bottom_at": "Γ", "least_direct_gap_eV": 6.7, "least_direct_gap_at": "Γ", "band_gap_with_spin_orbit_eV": 6.09, "least_direct_gap_with_spin_orbit_eV": 6.11}, "ground_state": {"method": "r²SCAN", "program": "dft", "energy_above_hull_meV_per_atom": 20, "band_gap_eV": 5.72, "band_gap_with_spin_orbit_eV": 5.12, "magnetic_order": "none"}, "run_times": {"this_property": ["HSE06 single point with band energies, 2 runs (18 atoms, bands at 1 k-point): 7 s (18 k-points) and 30 s (32 k-points) on 16 vCPUs.", "HSE06+SOC single point with band energies (18 atoms, 18 k-points, bands at 1 k-point): 3.0 min on 16 vCPUs (Intel Xeon).", "Together these used 58 vCPU-minutes."]}}